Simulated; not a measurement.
{"series": "On amorphous HfO₂ with 6.7 F per nm², one Hf atom takes one Br after another", "what_changes": "their number", "about": "These values are gathered from the members' own records, and the series may have further members that aren't given here. A pair of members is compared in the methods that have both. The methods disagree on it if two put it in opposite orders, each by more than any stated margin, and it's otherwise too close to tell if one is within that margin. Signs are counted likewise. A percentage is null where the mean size is within the margin. Agreement between methods doesn't show that they're right.", "quantities": [{"quantity": "the energy to take up the last ligand from its acid, in eV", "methods_and_checks": ["A model of a step in thermal atomic layer etching. Materials and reagents are varied systematically, so this pair needn't be a known or workable etch. Each value is the energy of its equation's right side less the left, so a large positive one is a very unfavourable step. What isn't in square brackets is a gas. Each gas is the one written molecule, though some would condense or form dimers, as those of Al and Ga do strongly. Plane-wave PAW DFT, with no zero-point terms. Learned potentials proposed the structures, r²SCAN+rVV10 converged them, and any other method is a single point on those. RPBE has no dispersion term, so can put a state that dispersion binds, as it does a large adsorbed molecule, far too high. This sort missed our check against the temperatures at which chlorosilanes and TiCl₄ begin to etch fluoride powders, which tests only an order. Over 17 cases, the energy of an atom's whole removal from one flat face in r²SCAN+rVV10 put 28 of 38 like pairs (74%) in the measured order, where the mark was 75% and chance gives 50%. Those cases rest on seven slabs, and no other ligand or sort of surface was tested. With two or more ligands on the atom, one search alone can miss a far lower form. "], "members": [{"member": "1", "note": "[surface] + HBr → [Hf with 1 Br] + HF. It starts from a rebuilt surface, 0.21 eV below the prepared one in r²SCAN+rVV10, in which the Hf atom has 5 F and 1 O as neighbours. An O and an F beside that atom have traded sites. The whole face can rebuild to a lower form. Its own record lists a doubt.", "r²SCAN+rVV10": 0.17, "HSE06-D3(BJ)": -0.06, "rev-vdW-DF2": 0.16, "RPBE": 0.26, "ωB97M-V": 0.15}, {"member": "2", "note": "[Hf with 1 Br] + HBr → [Hf with 2 Br] + HF. It starts from a rebuilt surface, 0.21 eV below the prepared one in r²SCAN+rVV10, in which the Hf atom has 5 F and 1 O as neighbours. An O and an F beside that atom have traded sites. The whole face can rebuild to a lower form. Its own record lists a doubt.", "r²SCAN+rVV10": 0.24, "HSE06-D3(BJ)": 0.02, "rev-vdW-DF2": 0.23, "RPBE": 0.27, "ωB97M-V": 0.23}, {"member": "3", "note": "[Hf with 2 Br] + HBr → [Hf with 3 Br] + HF. It starts from a rebuilt surface, 0.21 eV below the prepared one in r²SCAN+rVV10, in which the Hf atom has 5 F and 1 O as neighbours. An O and an F beside that atom have traded sites. By a learned potential, the surface with 3 Br on its Hf atom and 3 F fewer is metastable by about 0.2 eV. The whole face can rebuild to a lower form. Its own record lists a doubt.", "r²SCAN+rVV10": 0.26, "HSE06-D3(BJ)": 0.1, "rev-vdW-DF2": 0.28, "RPBE": 0.32, "ωB97M-V": 0.24}, {"member": "4", "note": "[Hf with 3 Br] + HBr → [Hf with 4 Br] + HF. It starts from a rebuilt surface, 0.21 eV below the prepared one in r²SCAN+rVV10, in which the Hf atom has 5 F and 1 O as neighbours. An O and an F beside that atom have traded sites. With 4 Br, 1 of the surface's own O has changed site. That state's energy includes this, on which the methods can differ much. By a learned potential, the surface with 4 Br on its Hf atom and 4 F fewer is metastable by about 0.5 eV. The whole face can rebuild to a lower form. Its own record lists a doubt.", "r²SCAN+rVV10": 0.51, "HSE06-D3(BJ)": 0.31, "rev-vdW-DF2": 0.56, "RPBE": 1.1, "ωB97M-V": 0.34}], "agreement": {"margin": 0.03, "all methods but RPBE": {"on_each_member's_sign": {"agree": 2, "disagree": 1, "too_close_to_tell": 1}, "on_each_pair's_order": {"agree": 5, "disagree": 0, "too_close_to_tell": 1}}, "all methods": {"on_each_member's_sign": {"agree": 2, "disagree": 1, "too_close_to_tell": 1}, "on_each_pair's_order": {"agree": 4, "disagree": 0, "too_close_to_tell": 2}}, "HSE06-D3(BJ) against r²SCAN+rVV10": {"on_each_member's_sign": {"agree": 2, "disagree": 1, "too_close_to_tell": 1}, "on_each_pair's_order": {"agree": 5, "disagree": 0, "too_close_to_tell": 1}, "mean_difference": -0.203, "mean_absolute_difference_as_percent_of_the_mean_size": 68.6, "mean_absolute_difference_in_changes_between_members_as_percent_of_their_mean_size": 22.1}, "rev-vdW-DF2 against r²SCAN+rVV10": {"on_each_member's_sign": {"agree": 4, "disagree": 0}, "on_each_pair's_order": {"agree": 5, "disagree": 0, "too_close_to_tell": 1}, "mean_difference": 0.0125, "mean_absolute_difference_as_percent_of_the_mean_size": 7.6, "mean_absolute_difference_in_changes_between_members_as_percent_of_their_mean_size": 20.2}, "ωB97M-V against r²SCAN+rVV10": {"on_each_member's_sign": {"agree": 4, "disagree": 0}, "on_each_pair's_order": {"agree": 5, "disagree": 0, "too_close_to_tell": 1}, "mean_difference": -0.055, "mean_absolute_difference_as_percent_of_the_mean_size": 18.6, "mean_absolute_difference_in_changes_between_members_as_percent_of_their_mean_size": 46.2}, "RPBE against r²SCAN+rVV10": {"on_each_member's_sign": {"agree": 4, "disagree": 0}, "on_each_pair's_order": {"agree": 4, "disagree": 0, "too_close_to_tell": 2}, "mean_difference": 0.193, "mean_absolute_difference_as_percent_of_the_mean_size": 65.3, "mean_absolute_difference_in_changes_between_members_as_percent_of_their_mean_size": 164.4}}}, {"quantity": "the energy for the atom to leave with its ligands, in eV", "methods_and_checks": ["A model of a step in thermal atomic layer etching. Materials and reagents are varied systematically, so this pair needn't be a known or workable etch. Each value is the energy of its equation's right side less the left, so a large positive one is a very unfavourable step. What isn't in square brackets is a gas. Each gas is the one written molecule, though some would condense or form dimers, as those of Al and Ga do strongly. Plane-wave PAW DFT, with no zero-point terms. Learned potentials proposed the structures, r²SCAN+rVV10 converged them, and any other method is a single point on those. RPBE has no dispersion term, so can put a state that dispersion binds, as it does a large adsorbed molecule, far too high. This sort missed our check against the temperatures at which chlorosilanes and TiCl₄ begin to etch fluoride powders, which tests only an order. Over 17 cases, the energy of an atom's whole removal from one flat face in r²SCAN+rVV10 put 28 of 38 like pairs (74%) in the measured order, where the mark was 75% and chance gives 50%. Those cases rest on seven slabs, and no other ligand or sort of surface was tested. With two or more ligands on the atom, one search alone can miss a far lower form. "], "members": [{"member": "1", "note": "[Hf with 1 Br] → [vacancy] + HfF₃Br. It starts from a rebuilt surface, 0.21 eV below the prepared one in r²SCAN+rVV10, in which the Hf atom has 5 F and 1 O as neighbours. An O and an F beside that atom have traded sites. Around the vacancy, 1 of the surface's own O has changed site. That state's energy includes this, on which the methods can differ much. The whole face can rebuild to a lower form. Its own record lists a doubt.", "r²SCAN+rVV10": 4.53, "HSE06-D3(BJ)": 4.43, "rev-vdW-DF2": 3.69, "RPBE": 1.92, "ωB97M-V": 4.69}, {"member": "2", "note": "[Hf with 2 Br] → [vacancy] + HfF₂Br₂. It starts from a rebuilt surface, 0.21 eV below the prepared one in r²SCAN+rVV10, in which the Hf atom has 5 F and 1 O as neighbours. An O and an F beside that atom have traded sites. Around the vacancy, 1 of the surface's own O has changed site. That state's energy includes this, on which the methods can differ much. The whole face can rebuild to a lower form. Its own record lists a doubt.", "r²SCAN+rVV10": 4.48, "HSE06-D3(BJ)": 4.53, "rev-vdW-DF2": 3.67, "RPBE": 1.88, "ωB97M-V": 4.65}, {"member": "3", "note": "[Hf with 3 Br] → [vacancy] + HfFBr₃. It starts from a rebuilt surface, 0.21 eV below the prepared one in r²SCAN+rVV10, in which the Hf atom has 5 F and 1 O as neighbours. An O and an F beside that atom have traded sites. Around the vacancy, 1 of the surface's own O has changed site. That state's energy includes this, on which the methods can differ much. By a learned potential, the surface with 3 Br on its Hf atom and 3 F fewer is metastable by about 0.2 eV. The whole face can rebuild to a lower form. Its own record lists a doubt.", "r²SCAN+rVV10": 4.41, "HSE06-D3(BJ)": 4.52, "rev-vdW-DF2": 3.62, "RPBE": 1.8, "ωB97M-V": 4.61}, {"member": "4", "note": "[Hf with 4 Br] → [vacancy] + HfBr₄. It starts from a rebuilt surface, 0.21 eV below the prepared one in r²SCAN+rVV10, in which the Hf atom has 5 F and 1 O as neighbours. An O and an F beside that atom have traded sites. With 4 Br, 1 of the surface's own O has changed site. That state's energy includes this, on which the methods can differ much. Around the vacancy, 1 of the surface's own O has changed site. That state's energy includes this, on which the methods can differ much. By a learned potential, the surface with 4 Br on its Hf atom and 4 F fewer is metastable by about 0.5 eV. The whole face can rebuild to a lower form. Its own record lists a doubt.", "r²SCAN+rVV10": 4.1, "HSE06-D3(BJ)": 4.31, "rev-vdW-DF2": 3.27, "RPBE": 0.96, "ωB97M-V": 4.48}], "agreement": {"margin": 0.03, "all methods but RPBE": {"on_each_member's_sign": {"agree": 4, "disagree": 0}, "on_each_pair's_order": {"agree": 3, "disagree": 2, "too_close_to_tell": 1}}, "all methods": {"on_each_member's_sign": {"agree": 4, "disagree": 0}, "on_each_pair's_order": {"agree": 3, "disagree": 2, "too_close_to_tell": 1}}, "HSE06-D3(BJ) against r²SCAN+rVV10": {"on_each_member's_sign": {"agree": 4, "disagree": 0}, "on_each_pair's_order": {"agree": 3, "disagree": 2, "too_close_to_tell": 1}, "mean_difference": 0.0675, "mean_absolute_difference_as_percent_of_the_mean_size": 2.7, "mean_absolute_difference_in_changes_between_members_as_percent_of_their_mean_size": 72.8}, "rev-vdW-DF2 against r²SCAN+rVV10": {"on_each_member's_sign": {"agree": 4, "disagree": 0}, "on_each_pair's_order": {"agree": 5, "disagree": 0, "too_close_to_tell": 1}, "mean_difference": -0.818, "mean_absolute_difference_as_percent_of_the_mean_size": 18.7, "mean_absolute_difference_in_changes_between_members_as_percent_of_their_mean_size": 12.5}, "ωB97M-V against r²SCAN+rVV10": {"on_each_member's_sign": {"agree": 4, "disagree": 0}, "on_each_pair's_order": {"agree": 6, "disagree": 0}, "mean_difference": 0.228, "mean_absolute_difference_as_percent_of_the_mean_size": 5.2, "mean_absolute_difference_in_changes_between_members_as_percent_of_their_mean_size": 50.7}, "RPBE against r²SCAN+rVV10": {"on_each_member's_sign": {"agree": 4, "disagree": 0}, "on_each_pair's_order": {"agree": 6, "disagree": 0}, "mean_difference": -2.74, "mean_absolute_difference_as_percent_of_the_mean_size": 62.6, "mean_absolute_difference_in_changes_between_members_as_percent_of_their_mean_size": 119.1}}}, {"quantity": "the energy of the whole removal from this site, in eV", "methods_and_checks": ["A model of a step in thermal atomic layer etching. Materials and reagents are varied systematically, so this pair needn't be a known or workable etch. Each value is the energy of its equation's right side less the left, so a large positive one is a very unfavourable step. What isn't in square brackets is a gas. Each gas is the one written molecule, though some would condense or form dimers, as those of Al and Ga do strongly. Plane-wave PAW DFT, with no zero-point terms. Learned potentials proposed the structures, r²SCAN+rVV10 converged them, and any other method is a single point on those. RPBE has no dispersion term, so can put a state that dispersion binds, as it does a large adsorbed molecule, far too high. This sort missed our check against the temperatures at which chlorosilanes and TiCl₄ begin to etch fluoride powders, which tests only an order. Over 17 cases, the energy of an atom's whole removal from one flat face in r²SCAN+rVV10 put 28 of 38 like pairs (74%) in the measured order, where the mark was 75% and chance gives 50%. Those cases rest on seven slabs, and no other ligand or sort of surface was tested. With two or more ligands on the atom, one search alone can miss a far lower form. "], "members": [{"member": "1", "note": "[surface] + HBr → [vacancy] + HfF₃Br + HF. It starts from a rebuilt surface, 0.21 eV below the prepared one in r²SCAN+rVV10, in which the Hf atom has 5 F and 1 O as neighbours. An O and an F beside that atom have traded sites. Around the vacancy, 1 of the surface's own O has changed site. That state's energy includes this, on which the methods can differ much. The whole face can rebuild to a lower form. Its own record lists a doubt.", "r²SCAN+rVV10": 4.7, "HSE06-D3(BJ)": 4.37, "rev-vdW-DF2": 3.85, "RPBE": 2.18, "ωB97M-V": 4.84}, {"member": "2", "note": "[surface] + 2 HBr → [vacancy] + HfF₂Br₂ + 2 HF. It starts from a rebuilt surface, 0.21 eV below the prepared one in r²SCAN+rVV10, in which the Hf atom has 5 F and 1 O as neighbours. An O and an F beside that atom have traded sites. Around the vacancy, 1 of the surface's own O has changed site. That state's energy includes this, on which the methods can differ much. The whole face can rebuild to a lower form. Its own record lists a doubt.", "r²SCAN+rVV10": 4.89, "HSE06-D3(BJ)": 4.48, "rev-vdW-DF2": 4.07, "RPBE": 2.41, "ωB97M-V": 5.03}, {"member": "3", "note": "[surface] + 3 HBr → [vacancy] + HfFBr₃ + 3 HF. It starts from a rebuilt surface, 0.21 eV below the prepared one in r²SCAN+rVV10, in which the Hf atom has 5 F and 1 O as neighbours. An O and an F beside that atom have traded sites. Around the vacancy, 1 of the surface's own O has changed site. That state's energy includes this, on which the methods can differ much. The whole face can rebuild to a lower form. Its own record lists a doubt.", "r²SCAN+rVV10": 5.09, "HSE06-D3(BJ)": 4.59, "rev-vdW-DF2": 4.29, "RPBE": 2.66, "ωB97M-V": 5.23}, {"member": "4", "note": "[surface] + 4 HBr → [vacancy] + HfBr₄ + 4 HF. It starts from a rebuilt surface, 0.21 eV below the prepared one in r²SCAN+rVV10, in which the Hf atom has 5 F and 1 O as neighbours. An O and an F beside that atom have traded sites. Around the vacancy, 1 of the surface's own O has changed site. That state's energy includes this, on which the methods can differ much. The whole face can rebuild to a lower form. Its own record lists a doubt.", "r²SCAN+rVV10": 5.28, "HSE06-D3(BJ)": 4.68, "rev-vdW-DF2": 4.51, "RPBE": 2.9, "ωB97M-V": 5.43}], "agreement": {"margin": 0.03, "all methods but RPBE": {"on_each_member's_sign": {"agree": 4, "disagree": 0}, "on_each_pair's_order": {"agree": 6, "disagree": 0}}, "all methods": {"on_each_member's_sign": {"agree": 4, "disagree": 0}, "on_each_pair's_order": {"agree": 6, "disagree": 0}}, "HSE06-D3(BJ) against r²SCAN+rVV10": {"on_each_member's_sign": {"agree": 4, "disagree": 0}, "on_each_pair's_order": {"agree": 6, "disagree": 0}, "mean_difference": -0.46, "mean_absolute_difference_as_percent_of_the_mean_size": 9.2, "mean_absolute_difference_in_changes_between_members_as_percent_of_their_mean_size": 46.4}, "rev-vdW-DF2 against r²SCAN+rVV10": {"on_each_member's_sign": {"agree": 4, "disagree": 0}, "on_each_pair's_order": {"agree": 6, "disagree": 0}, "mean_difference": -0.81, "mean_absolute_difference_as_percent_of_the_mean_size": 16.2, "mean_absolute_difference_in_changes_between_members_as_percent_of_their_mean_size": 13.4}, "ωB97M-V against r²SCAN+rVV10": {"on_each_member's_sign": {"agree": 4, "disagree": 0}, "on_each_pair's_order": {"agree": 6, "disagree": 0}, "mean_difference": 0.143, "mean_absolute_difference_as_percent_of_the_mean_size": 2.9, "mean_absolute_difference_in_changes_between_members_as_percent_of_their_mean_size": 1.5}, "RPBE against r²SCAN+rVV10": {"on_each_member's_sign": {"agree": 4, "disagree": 0}, "on_each_pair's_order": {"agree": 6, "disagree": 0}, "mean_difference": -2.45, "mean_absolute_difference_as_percent_of_the_mean_size": 49.1, "mean_absolute_difference_in_changes_between_members_as_percent_of_their_mean_size": 24.2}}}, {"quantity": "the energy to take up the last ligand from another reagent, in eV", "methods_and_checks": ["A model of a step in thermal atomic layer etching. Materials and reagents are varied systematically, so this pair needn't be a known or workable etch. Each value is the energy of its equation's right side less the left, so a large positive one is a very unfavourable step. What isn't in square brackets is a gas. Each gas is the one written molecule, though some would condense or form dimers, as those of Al and Ga do strongly. Plane-wave PAW DFT, with no zero-point terms. Learned potentials proposed the structures, r²SCAN+rVV10 converged them, and any other method is a single point on those. RPBE has no dispersion term, so can put a state that dispersion binds, as it does a large adsorbed molecule, far too high. This sort missed our check against the temperatures at which chlorosilanes and TiCl₄ begin to etch fluoride powders, which tests only an order. Over 17 cases, the energy of an atom's whole removal from one flat face in r²SCAN+rVV10 put 28 of 38 like pairs (74%) in the measured order, where the mark was 75% and chance gives 50%. Those cases rest on seven slabs, and no other ligand or sort of surface was tested. With two or more ligands on the atom, one search alone can miss a far lower form. "], "members": [{"member": "1", "note": "[surface] + SiBr₄ → [Hf with 1 Br] + SiFBr₃. It starts from a rebuilt surface, 0.21 eV below the prepared one in r²SCAN+rVV10, in which the Hf atom has 5 F and 1 O as neighbours. An O and an F beside that atom have traded sites. The whole face can rebuild to a lower form. Its own record lists a doubt.", "r²SCAN+rVV10": -0.38, "HSE06-D3(BJ)": -0.46, "rev-vdW-DF2": -0.32, "RPBE": -0.2, "ωB97M-V": -0.39}, {"member": "2", "note": "[Hf with 1 Br] + SiBr₄ → [Hf with 2 Br] + SiFBr₃. It starts from a rebuilt surface, 0.21 eV below the prepared one in r²SCAN+rVV10, in which the Hf atom has 5 F and 1 O as neighbours. An O and an F beside that atom have traded sites. The whole face can rebuild to a lower form. Its own record lists a doubt.", "r²SCAN+rVV10": -0.31, "HSE06-D3(BJ)": -0.39, "rev-vdW-DF2": -0.25, "RPBE": -0.19, "ωB97M-V": -0.31}, {"member": "3", "note": "[Hf with 2 Br] + SiBr₄ → [Hf with 3 Br] + SiFBr₃. It starts from a rebuilt surface, 0.21 eV below the prepared one in r²SCAN+rVV10, in which the Hf atom has 5 F and 1 O as neighbours. An O and an F beside that atom have traded sites. By a learned potential, the surface with 3 Br on its Hf atom and 3 F fewer is metastable by about 0.2 eV. The whole face can rebuild to a lower form. Its own record lists a doubt.", "r²SCAN+rVV10": -0.28, "HSE06-D3(BJ)": -0.3, "rev-vdW-DF2": -0.2, "RPBE": -0.14, "ωB97M-V": -0.3}, {"member": "4", "note": "[Hf with 3 Br] + SiBr₄ → [Hf with 4 Br] + SiFBr₃. It starts from a rebuilt surface, 0.21 eV below the prepared one in r²SCAN+rVV10, in which the Hf atom has 5 F and 1 O as neighbours. An O and an F beside that atom have traded sites. With 4 Br, 1 of the surface's own O has changed site. That state's energy includes this, on which the methods can differ much. By a learned potential, the surface with 4 Br on its Hf atom and 4 F fewer is metastable by about 0.5 eV. The whole face can rebuild to a lower form. Its own record lists a doubt.", "r²SCAN+rVV10": -0.04, "HSE06-D3(BJ)": -0.09, "rev-vdW-DF2": 0.08, "RPBE": 0.64, "ωB97M-V": -0.2}], "agreement": {"margin": 0.03, "all methods but RPBE": {"on_each_member's_sign": {"agree": 3, "disagree": 1}, "on_each_pair's_order": {"agree": 5, "disagree": 0, "too_close_to_tell": 1}}, "all methods": {"on_each_member's_sign": {"agree": 3, "disagree": 1}, "on_each_pair's_order": {"agree": 4, "disagree": 0, "too_close_to_tell": 2}}, "HSE06-D3(BJ) against r²SCAN+rVV10": {"on_each_member's_sign": {"agree": 4, "disagree": 0}, "on_each_pair's_order": {"agree": 5, "disagree": 0, "too_close_to_tell": 1}, "mean_difference": -0.0575, "mean_absolute_difference_as_percent_of_the_mean_size": 22.8, "mean_absolute_difference_in_changes_between_members_as_percent_of_their_mean_size": 20.0}, "rev-vdW-DF2 against r²SCAN+rVV10": {"on_each_member's_sign": {"agree": 3, "disagree": 1}, "on_each_pair's_order": {"agree": 5, "disagree": 0, "too_close_to_tell": 1}, "mean_difference": 0.08, "mean_absolute_difference_as_percent_of_the_mean_size": 31.7, "mean_absolute_difference_in_changes_between_members_as_percent_of_their_mean_size": 19.0}, "ωB97M-V against r²SCAN+rVV10": {"on_each_member's_sign": {"agree": 4, "disagree": 0}, "on_each_pair's_order": {"agree": 5, "disagree": 0, "too_close_to_tell": 1}, "mean_difference": -0.0475, "mean_absolute_difference_as_percent_of_the_mean_size": 18.8, "mean_absolute_difference_in_changes_between_members_as_percent_of_their_mean_size": 46.7}, "RPBE against r²SCAN+rVV10": {"on_each_member's_sign": {"agree": 3, "disagree": 1}, "on_each_pair's_order": {"agree": 4, "disagree": 0, "too_close_to_tell": 2}, "mean_difference": 0.28, "mean_absolute_difference_as_percent_of_the_mean_size": 110.9, "mean_absolute_difference_in_changes_between_members_as_percent_of_their_mean_size": 163.8}}}, {"quantity": "the energy of the whole removal from this site by that reagent, in eV", "methods_and_checks": ["A model of a step in thermal atomic layer etching. Materials and reagents are varied systematically, so this pair needn't be a known or workable etch. Each value is the energy of its equation's right side less the left, so a large positive one is a very unfavourable step. What isn't in square brackets is a gas. Each gas is the one written molecule, though some would condense or form dimers, as those of Al and Ga do strongly. Plane-wave PAW DFT, with no zero-point terms. Learned potentials proposed the structures, r²SCAN+rVV10 converged them, and any other method is a single point on those. RPBE has no dispersion term, so can put a state that dispersion binds, as it does a large adsorbed molecule, far too high. This sort missed our check against the temperatures at which chlorosilanes and TiCl₄ begin to etch fluoride powders, which tests only an order. Over 17 cases, the energy of an atom's whole removal from one flat face in r²SCAN+rVV10 put 28 of 38 like pairs (74%) in the measured order, where the mark was 75% and chance gives 50%. Those cases rest on seven slabs, and no other ligand or sort of surface was tested. With two or more ligands on the atom, one search alone can miss a far lower form. "], "members": [{"member": "1", "note": "[surface] + SiBr₄ → [vacancy] + HfF₃Br + SiFBr₃. It starts from a rebuilt surface, 0.21 eV below the prepared one in r²SCAN+rVV10, in which the Hf atom has 5 F and 1 O as neighbours. An O and an F beside that atom have traded sites. Around the vacancy, 1 of the surface's own O has changed site. That state's energy includes this, on which the methods can differ much. The whole face can rebuild to a lower form. Its own record lists a doubt.", "r²SCAN+rVV10": 4.15, "HSE06-D3(BJ)": 3.97, "rev-vdW-DF2": 3.37, "RPBE": 1.73, "ωB97M-V": 4.3}, {"member": "2", "note": "[surface] + 2 SiBr₄ → [vacancy] + HfF₂Br₂ + 2 SiFBr₃. It starts from a rebuilt surface, 0.21 eV below the prepared one in r²SCAN+rVV10, in which the Hf atom has 5 F and 1 O as neighbours. An O and an F beside that atom have traded sites. Around the vacancy, 1 of the surface's own O has changed site. That state's energy includes this, on which the methods can differ much. The whole face can rebuild to a lower form. Its own record lists a doubt.", "r²SCAN+rVV10": 3.79, "HSE06-D3(BJ)": 3.68, "rev-vdW-DF2": 3.11, "RPBE": 1.5, "ωB97M-V": 3.96}, {"member": "3", "note": "[surface] + 3 SiBr₄ → [vacancy] + HfFBr₃ + 3 SiFBr₃. It starts from a rebuilt surface, 0.21 eV below the prepared one in r²SCAN+rVV10, in which the Hf atom has 5 F and 1 O as neighbours. An O and an F beside that atom have traded sites. Around the vacancy, 1 of the surface's own O has changed site. That state's energy includes this, on which the methods can differ much. The whole face can rebuild to a lower form. Its own record lists a doubt.", "r²SCAN+rVV10": 3.44, "HSE06-D3(BJ)": 3.37, "rev-vdW-DF2": 2.85, "RPBE": 1.28, "ωB97M-V": 3.62}, {"member": "4", "note": "[surface] + 4 SiBr₄ → [vacancy] + HfBr₄ + 4 SiFBr₃. It starts from a rebuilt surface, 0.21 eV below the prepared one in r²SCAN+rVV10, in which the Hf atom has 5 F and 1 O as neighbours. An O and an F beside that atom have traded sites. Around the vacancy, 1 of the surface's own O has changed site. That state's energy includes this, on which the methods can differ much. The whole face can rebuild to a lower form. Its own record lists a doubt.", "r²SCAN+rVV10": 3.09, "HSE06-D3(BJ)": 3.06, "rev-vdW-DF2": 2.58, "RPBE": 1.07, "ωB97M-V": 3.29}], "agreement": {"margin": 0.03, "all methods but RPBE": {"on_each_member's_sign": {"agree": 4, "disagree": 0}, "on_each_pair's_order": {"agree": 6, "disagree": 0}}, "all methods": {"on_each_member's_sign": {"agree": 4, "disagree": 0}, "on_each_pair's_order": {"agree": 6, "disagree": 0}}, "HSE06-D3(BJ) against r²SCAN+rVV10": {"on_each_member's_sign": {"agree": 4, "disagree": 0}, "on_each_pair's_order": {"agree": 6, "disagree": 0}, "mean_difference": -0.0975, "mean_absolute_difference_as_percent_of_the_mean_size": 2.7, "mean_absolute_difference_in_changes_between_members_as_percent_of_their_mean_size": 13.9}, "rev-vdW-DF2 against r²SCAN+rVV10": {"on_each_member's_sign": {"agree": 4, "disagree": 0}, "on_each_pair's_order": {"agree": 6, "disagree": 0}, "mean_difference": -0.64, "mean_absolute_difference_as_percent_of_the_mean_size": 17.7, "mean_absolute_difference_in_changes_between_members_as_percent_of_their_mean_size": 25.5}, "ωB97M-V against r²SCAN+rVV10": {"on_each_member's_sign": {"agree": 4, "disagree": 0}, "on_each_pair's_order": {"agree": 6, "disagree": 0}, "mean_difference": 0.175, "mean_absolute_difference_as_percent_of_the_mean_size": 4.8, "mean_absolute_difference_in_changes_between_members_as_percent_of_their_mean_size": 4.5}, "RPBE against r²SCAN+rVV10": {"on_each_member's_sign": {"agree": 4, "disagree": 0}, "on_each_pair's_order": {"agree": 6, "disagree": 0}, "mean_difference": -2.22, "mean_absolute_difference_as_percent_of_the_mean_size": 61.4, "mean_absolute_difference_in_changes_between_members_as_percent_of_their_mean_size": 37.7}}}]}